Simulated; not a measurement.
{"formula": "CsYZnTe3", "space_group": "Cmcm", "property": "refractive index and optical absorption", "method": {"name": "r²SCAN+rVV10 by independent particles, moved to HSE06's gap, without excitons, local fields, phonons or spin–orbit coupling", "program": "dft", "known_error": "In our tests on 54 crystals with direct gaps over 1.2 eV, it missed the refractive index measured below the gap by 3% on average, while Abbe numbers were about a quarter too high, and absorption near the edge was often only half the measured."}, "notes": ["If p, d or f levels of Te form a band edge, spin–orbit coupling mixes them, which can brighten a weak or forbidden transition, though not one that parity forbids, and can shrink the spread between polarisations.", "The onsets share the error of HSE06's gap. In our tests on 150 semiconductors to which it gave 1 to 4 eV, HSE06 missed the measured gap by 0.3 eV on average, and was up to about 1 eV too narrow in ionic ones.", "The remaining notes are on the crystal's structure and ground state.", "The gap in r²SCAN+rVV10 is typically 20 to 30% too narrow, by our tests.", "With spin–orbit coupling a gap in r²SCAN+rVV10 is usually too narrow, so it needn't be nearer the real one than the gap without."], "caution": "Some of these results are doubtful; see the notes after them.", "values": {"refractive_index_at_long_wavelengths": 2.52, "electronic_permittivity": 6.35, "refractive_index_at_589_nm": 2.79, "refractive_index_at_589_nm_by_polarisation": {"along a": 2.91, "along b": 2.61, "along c": 2.86}, "birefringence_at_long_wavelengths": 0.165, "birefringence_at_589_nm": 0.294, "abbe_number": null, "onset_of_direct_absorption_at_1_per_μm_eV": 2.29, "onset_above_band_gap_eV": 0.17, "onset_of_direct_absorption_at_10_per_μm_eV": 2.86, "direct_absorption_at_589_nm_per_μm": 0, "efficiency_of_an_ideal_solar_cell_0.5_μm_thick_by_direct_absorption_percent": 14.5}, "structure": {"cell": {"a": 4.385, "b": 16.731, "c": 11.638}, "sites": [["Cs", "4c", 0, 0.2557, 0.25], ["Y", "4a", 0, 0, 0], ["Zn", "4c", 0, 0.5404, 0.25], ["Te", "4c", 0, 0.9419, 0.25], ["Te", "8f", 0, 0.3768, 0.5574]], "relaxed_in": "r²SCAN+rVV10", "starting_structure": "a measured one from the Crystallography Open Database"}, "ground_state": {"method": "r²SCAN+rVV10", "program": "dft", "energy_above_hull_meV_per_atom": 0, "magnetic_order": "none"}, "notes_on_the_results": {"notes": ["Every transition is moved up by 0.40 eV, which makes the least direct gap 2.14 eV, as in HSE06. The band gap in HSE06 is 2.11 eV, and without phonons nothing is absorbed between the two.", "The transition across r²SCAN+rVV10's least direct gap, at Γ, is forbidden or nearly so: its Kane energy 2|p|²/m is under 0.01 eV. The first transition at that point whose mean Kane energy is 1 eV or more lies 0.41 eV higher.", "Some polarisation reaches 1 per μm at 2.24 eV, and at 2.84 eV all of them do, a spread of 0.59 eV. By axis, it is first reached at 2.24 eV along a, 2.56 eV along b and 2.84 eV along c.", "Up to 9 eV, the mean ε₂, smoothed, has peaks of 9.7 at 3.8 eV and 9.0 at 6.4 eV.", "The mean index rises by 0.2913 from 656 to 486 nm, for an Abbe number of 6.2, which doesn't count, since the crystal absorbs at or near those wavelengths.", "Sunlight (AM1.5G) offers 12.2 mA/cm² above the band gap of 2.11 eV, of which a film 500 nm thick on a mirror, with no reflection at its front, absorbs 8.7. With only the radiative loss of a perfect absorber with that gap, a film's efficiency would be 14.5%.", "Spin–orbit coupling, which is left out, narrows the least direct gap by 0.24 eV, and may move the onsets by as much. The absorption at 589 nm could then be much stronger."]}, "run_times": {"this_property": ["HSE06 single point with band energies (12 atoms, 24 k-points, bands at 3 k-points): 19 s on 16 vCPUs (Intel Xeon 6975P-C).", "r²SCAN+rVV10 single point with independent-particle optics, 2 runs (12 atoms, 40 k-points): 46 s (1 k-point for the optics, 35 empty bands) and 11 min (83 empty bands) on 4 vCPUs (AMD EPYC).", "Together these used 52 vCPU-minutes."]}}